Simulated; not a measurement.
{"formula": "C2H9AsN4O4S", "space_group": "P-1", "property": "orbital make-up of the electronic states", "method": {"name": "r²SCAN+rVV10, with Löwdin's projections of the states", "program": "our DFT code", "known_error": "In our tests on 61 crystals, our DFT code and VASP agreed within 0.05 eV on a centre and 1 point on a share nine times in ten, but another choice of orbitals often changes a share by 10 to 60% of itself, and typically moves a centre by 0.1 eV, or by 0.3 for an early metal's d and 0.7 for a metal's p."}, "notes": ["Our DFT code projects the states on free atoms' orbitals, made orthogonal by Löwdin's method, and our own script averages over energy, so counts and shares are approximate.", "A shell's centre is the mean energy of the middle 80% of its filled states, over all its element's atoms, and its marks are the means around their 10% and 90% points. Its count includes its share of the bonds, so a formally empty shell has one too.", "Energies are from the valence-band top, and states are counted down to −12 eV, or −17 for As 4s. A shell may have gaps between its marks, so its centre is a mean and needn't be a level. Weight in a distant band can pull a mark far out, and the centre too.", "The shares of the highest filled and the lowest empty state are means over any states that are degenerate with them. Those within 0.3 eV can differ, since a flatter band nearby can outweigh that state.", "The rest of the states lies in shells that aren't named, such as most elements' outer s, or in no orbital, as between the atoms.", "The remaining notes are on the crystal's structure and ground state.", "In a crystal of molecules, the gap in r²SCAN+rVV10 was typically 35 to 45% narrower than by G₀W₀ in our tests."], "caution": "Some of these results are doubtful; see the notes after them.", "structure": {"cell": {"a": 4.761, "b": 8.318, "c": 10.838, "alpha": 91.81, "beta": 88.25, "gamma": 91.73}, "sites": [["C", "2i", 0.097, 0.138, 0.2648], ["C", "2i", 0.1637, 0.6482, 0.6191], ["H", "2i", 0.0175, 0.9001, 0.2857], ["H", "2i", 0.1524, 0.3764, 0.2476], ["H", "2i", 0.0987, 0.4238, 0.6932], ["H", "2i", 0.1432, 0.9647, 0.6033], ["H", "2i", 0.33, 0.5842, 0.9027], ["H", "2i", 0.3333, 0.4345, 0.5681], ["H", "2i", 0.3283, 0.2144, 0.1164], ["H", "2i", 0.2914, 0.2316, 0.8684], ["H", "2i", 0.3555, 0.0107, 0.1457], ["As", "2i", 0.2641, 0.6539, 0.1021], ["O", "2i", 0.0102, 0.2787, 0.8156], ["O", "2i", 0.1712, 0.6396, 0.9497], ["O", "2i", 0.3922, 0.4862, 0.1544], ["O", "2i", 0.4781, 0.1936, 0.8983], ["N", "2i", 0.0084, 0.9868, 0.6765], ["N", "2i", 0.0349, 0.2925, 0.2975], ["N", "2i", 0.1882, 0.4907, 0.6238], ["N", "2i", 0.2768, 0.12, 0.1696], ["S", "2i", 0.3534, 0.7599, 0.5171]], "relaxed_in": "r²SCAN+rVV10", "starting_structure": "a measured one from the Crystallography Open Database"}, "values": {"filled_shells": {"C 2p": {"electrons_per_atom": 1.8, "centre_eV": -6.4, "lower_mark_eV": -9.9, "upper_mark_eV": -4.0}, "H 1s": {"electrons_per_atom": 0.4, "centre_eV": -7.94, "lower_mark_eV": -10.2, "upper_mark_eV": -5.6}, "As 4s": {"electrons_per_atom": 0.6, "centre_eV": -9.83, "lower_mark_eV": -10.6, "upper_mark_eV": -6.9}, "As 4p": {"electrons_per_atom": 1.2, "centre_eV": -5.76, "lower_mark_eV": -8.0, "upper_mark_eV": -3.5}, "O 2p": {"electrons_per_atom": 5.0, "centre_eV": -3.56, "lower_mark_eV": -7.8, "upper_mark_eV": -1.8}, "N 2p": {"electrons_per_atom": 3.9, "centre_eV": -5.67, "lower_mark_eV": -9.8, "upper_mark_eV": -1.2}, "S 3p": {"electrons_per_atom": 4.4, "centre_eV": -1.12, "lower_mark_eV": -4.6, "upper_mark_eV": -0.1}}, "shares_within_0.3_eV_of_the_valence_band_top_percent": {"S 3p": 79, "N 2p": 15, "H 1s": 1, "C 2p": 1, "O 2p": 1, "the rest": 2}, "shares_within_0.3_eV_of_the_conduction_band_bottom_percent": {"C 2p": 47, "N 2p": 28, "S 3p": 12, "H 1s": 1, "O 2p": 1, "As 4s": 1, "the rest": 9}, "shares_of_the_highest_filled_state_percent": {"S 3p": 78, "N 2p": 18, "C 2p": 1, "O 2p": 1, "the rest": 1}, "shares_of_the_lowest_empty_state_percent": {"C 2p": 49, "N 2p": 30, "S 3p": 10, "H 1s": 1, "As 4p": 1, "the rest": 10}}, "ground_state": {"method": "r²SCAN+rVV10", "program": "our DFT code", "energy_above_hull_meV_per_atom": 94, "magnetic_order": "none"}, "notes_on_the_results": {"notes": ["What a shell has below the lowest energy that is counted, as in the 2s bands of N, O and F, is left out, so its count can be short. That limit may run through a band here, so the marks and centres of H 1s may depend on it.", "The remaining notes are on the crystal's structure and ground state.", "Its volume ends 5% smaller than in the measured structure from which it began. The calculation leaves out thermal and zero-point expansion."]}, "run_times": {"this_property": ["Our DFT code, r²SCAN+rVV10 single point with density of states (42 atoms, 54 k-points, 420-point k-mesh for the density of states): 2.1 min on 16 vCPUs (Intel Xeon)."]}}